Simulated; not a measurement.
{"formula": "LiBaBO3", "space_group": "P2_1/c", "property": "large polarons", "method": {"name": "r²SCAN, by Fröhlich's model and Feynman's solution of it, from the band masses, the Born charges and the vibrations at Γ", "program": "dft", "known_error": "In our tests on six simple semiconductors and halides, the electrons' coupling lay within 20% of the value that follows from measurements in five (listed by Devreese, arXiv:cond-mat/0004497) and was half of it in CuCl (whose measured phonon we took from memory), and holes, edges of d or f bands and compounds of Pb, Bi or Po weren't tested."}, "notes": ["Masses are in electron masses, at the polar phonons' energy from each band edge, and α is the Fröhlich coupling. The model leaves out short-range forces, which can trap a carrier whatever its α.", "Here k is in the reciprocal vectors of the cell that is given.", "The remaining notes are on the crystal's structure and ground state.", "The gap in r²SCAN is typically 20 to 30% too narrow, by our tests."], "caution": "Some of these results are doubtful; see the notes after them.", "values": {"electron_frohlich_coupling": 3.87, "electron_polaron_binding_meV": 207, "electron_polaron_mass_m_e": 2.2, "hole_frohlich_coupling": 8.42, "hole_polaron_binding_meV": null, "hole_polaron_mass_m_e": null, "mean_longitudinal_polar_phonon_meV": 51}, "structure": {"cell": {"a": 6.479, "b": 7.114, "c": 7.414, "beta": 117.75}, "sites": [["Li", "4e", 0.0957, 0.071, 0.1974], ["Ba", "4e", 0.3239, 0.6394, 0.1644], ["B", "4e", 0.2104, 0.1635, 0.9172], ["O", "4e", 0.0136, 0.1624, 0.7277], ["O", "4e", 0.2566, 0.0054, 0.0381], ["O", "4e", 0.354, 0.1818, 0.4758]], "relaxed_in": "r²SCAN", "starting_structure": "a measured one from the Crystallography Open Database"}, "ground_state": {"method": "r²SCAN", "program": "dft", "energy_above_hull_meV_per_atom": 0, "magnetic_order": "none"}, "notes_on_the_results": {"notes": ["ε∞ is 3.04 and ε₀ is 10.7, and 1/ε∞ − 1/ε₀, as a mean over directions, is 0.236. The longitudinal polar modes that screen most lie between 23 and 164 meV. One mean stands for them only roughly.", "Electrons, at the zone-boundary point k = (0.5, 0, 0): the conductivity mass is 0.87, and α uses ⟨√m⟩² = 0.90. Summed over the polar modes, α is 3.87, and with a mean phonon of 51 meV the length √(ħ/2mω) is 9.2 Å. The polaron is bound by 207 meV, and its mass is 2.2.", "Holes, at the zone-boundary point k = (0.5, 0, 0): the conductivity mass is 3.1, and α uses ⟨√m⟩² = 4.1. Summed over the polar modes, α is 8.42, and with a mean phonon of 49 meV the length √(ħ/2mω) is 4.3 Å. The polaron is bound by 514 meV, and its mass is 470. With the band's anisotropy, the coupling is taken to add to the polaron's mass as α = 10.56 would in a round band. By direction and band, the masses run from about 2.1 to 35 or more, so one mass stands for them only roughly. The polaron's binding and mass count as no value, since so strongly coupled a carrier may well trap itself and hop, which a large polaron's model doesn't describe."]}, "run_times": {"this_property": ["r²SCAN DFPT Γ-point phonons, permittivity and Born charges with their ground state (24 atoms, 36 k-points, further k-points of its own for the field's response): 39 s on 16 vCPUs (AMD EPYC).", "r²SCAN single point with band energies (24 atoms, 36 k-points, bands at 105 k-points): 16 s on 16 vCPUs (AMD EPYC).", "Together these used 15 vCPU-minutes."]}}